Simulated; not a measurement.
{"formula": "ScPtZn2", "space_group": "Pmmn", "property": "relaxed structure and formation energy", "method": {"name": "r²SCAN", "program": "dft", "known_error": "On alloys and other crystals with few anions or none in our tests, it missed measured formation enthalpies by 0.05 eV per atom and volumes by 1.5% on average. Its competing phases and elements may have used one too. Put on one zero, their energies agreed within 0.13 meV per atom in nine of ten, but about one magnetic run in fifty ended in another state."}, "notes": ["A learned potential took the relaxation's first steps, and DFT finished it. No distortion of lower symmetry was looked for, except any that an order of spins or orbitals brings, so the crystal may be unstable against one.", "The values with spin–orbit coupling rest on a further run, with no atom moved. All the others leave it out.", "The hull is built from a list of measured and predicted phases of these elements, in the same method. Most of those were relaxed by a learned potential and then loosely by DFT, which in a few left the potential's cell as it was.", "In our tests the cohesive energies of 22 transition metals missed by 0.4 eV per atom on average, and a compound carries its elements' errors in proportion.", "The states at the Fermi level are averaged over about 0.1 eV.", "The formation energy is relative to hcp Sc (ferromagnetic in r²SCAN, unlike the real metal; the moments lower that metal by about 40 meV per Sc atom), fcc Pt and hcp Zn."], "values": {"formation_energy_eV_per_atom": -0.756, "energy_above_hull_meV_per_atom": 24, "cohesive_energy_eV_per_atom": 3.92, "band_gap_eV": 0.0, "states_at_fermi_level_per_eV_per_atom": 0.39, "unenhanced_sommerfeld_coefficient_mJ_per_K2_per_mol_of_atoms": 0.92, "density_g_per_cm3": 9.88, "volume_Å3_per_atom": 15.58, "magnetic_order": "none", "formation_energy_with_spin_orbit_eV_per_atom": -0.747, "band_gap_with_spin_orbit_eV": 0.0, "states_at_fermi_level_with_spin_orbit_per_eV_per_atom": 0.38, "dimensions_of_bonding": 3, "is_polar": false, "nearest_neighbours_Å": {"Pt–Zn": 2.65, "Sc–Zn": 2.73}, "neighbours": {"Sc": "8 Zn (2 at 2.73, 4 at 2.81 and 2 at 2.87 Å) and 4 Pt (2 at 2.76 and 2 at 2.91 Å) [anticuboctahedron]", "Pt": "8 Zn (2 at 2.65, 4 at 2.81 and 2 at 2.84 Å) and 4 Sc (2 at 2.76 and 2 at 2.91 Å) [anticuboctahedron]", "Zn": "4 Pt (1 at 2.65, 2 at 2.81 and 1 at 2.84 Å), 4 Sc (1 at 2.73, 2 at 2.81 and 1 at 2.87 Å) and 4 Zn (2 at 2.75, 1 at 2.80 and 1 at 3.01 Å) [anticuboctahedron]"}, "shortest_distances_of_other_pairs_Å": {"Sc–Sc": 3.94}, "lowest_mixture_of_other_formulas": [{"formula": "ScPtZn", "space_group": "Cmcm", "share_of_atoms": 0.692, "formation_energy_eV_per_atom": -1.015, "structure_is_from": "the Materials Project"}, {"formula": "Sc2Zn17", "space_group": "R-3m", "share_of_atoms": 0.183, "formation_energy_eV_per_atom": -0.212, "structure_is_by_analogy": true}, {"formula": "Pt2Zn11", "space_group": "I-43m", "share_of_atoms": 0.125, "formation_energy_eV_per_atom": -0.306, "structure_is_by_analogy": true}], "energy_above_that_mixture_meV_per_atom": 24}, "structure": {"origin_choice": 2, "cell": {"a": 4.539, "b": 5.809, "c": 4.726}, "sites": [["Sc", "2a", 0.25, 0.25, 0.1461], ["Pt", "2b", 0.25, 0.75, 0.1869], ["Zn", "4e", 0.25, 0.5093, 0.6631]], "relaxed_in": "r²SCAN", "before_relaxation": {"source": "a calculated one from the Open Quantum Materials Database", "space_group": "Pmmn", "origin_choice": 2, "cell": {"a": 4.59, "b": 5.825, "c": 4.773}, "sites": [["Sc", "2a", 0.25, 0.25, 0.1433], ["Pt", "2b", 0.25, 0.75, 0.1811], ["Zn", "4e", 0.25, 0.5101, 0.6605]]}}, "notes_on_the_results": {"notes": ["Another structure of this formula, one from the Materials Project in space group Fm-3m, lies 29 meV per atom above the crystal.", "The relaxed crystal is itself among the listed phases, one from OQMD.", "No lower state came from starting with parallel or opposed spins."]}, "run_times": {"relaxation_and_ground_state": ["The learned potential PET-MAD, first guess at the structure, which DFT may not use (8 atoms): 15 s on 4 vCPUs (Intel Xeon).", "r²SCAN single point, 8 runs (8 atoms): from 8 s (256 k-points, light settings) to 27 s (240 k-points, spin-polarised, light settings) on 4 vCPUs (AMD EPYC), summing to 2.3 min.", "r²SCAN single point, 4 runs (16 atoms, spin-polarised, light settings): from 12 s (120 k-points) to 14 s (128 k-points) on 16 vCPUs (AMD EPYC), summing to 53 s.", "r²SCAN relaxation (8 atoms, 300 k-points, 6 steps): 11 s on 16 vCPUs (AMD EPYC).", "r²SCAN single point with band energies (8 atoms, 360 k-points, bands at 280 k-points): 11 s on 16 vCPUs (AMD EPYC).", "r²SCAN single point with density of states (8 atoms, 180 k-points, 1,440-point k-mesh for the density of states): 9 s on 16 vCPUs (AMD EPYC).", "r²SCAN+SOC single point with density of states (8 atoms, 180 k-points, 1,440-point k-mesh for the density of states): 31 s on 16 vCPUs (AMD EPYC).", "Together these used 41 vCPU-minutes."]}}